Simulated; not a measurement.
{"formula": "In2O3", "space_group": "R-3c", "property": "doping limits", "method": {"name": "r²SCAN supercells of the charged native defects, at one k-point, corrected for their size, and set against HSE06's band edges", "program": "VASP 6.6.1, with our DFT code for the band edges and the permittivity, and pydefect 0.10.1 for the correction", "known_error": "Where two crystals' limits differed by 0.75 eV or more, the one with the lower value had reached the higher measured carrier density in 26 of 26 p-type pairs, mostly against three oxides, and 36 of 47 n-type ones, and in wide gaps the limits can be too hopeful by 0.7 eV or more."}, "notes": ["The limits are from vacancies of In and O; interstitial In and O; the antisites O on In and In on O. Net charges are in brackets, with any spin. With its electrons paired, each is taken at its usual charges, or, if it has none, at growing charges of both signs, up to one that is too great for it, and beyond 4 only as far as its ions' full charges lead. Unpaired electrons are tried where one of those states has a level for them. A listed state needn't be the defect's stable one anywhere in the gap, and at a high charge may include carriers that the host traps beside it. The supercell has 60 atoms, and its images lie 9.7 Å apart. There, at one mean-value k-point, away from Γ, VASP relaxed 42 defect structures with PBEsol, and then, with r²SCAN, each defect's best at each charge that it held. A relaxation stops, often at its first step in the second functional, once it is predicted to gain under 4 meV more in the first or 8 meV in the second, and that gain is counted. One that runs out of steps may have up to 50 meV left. The size correction (after Kumagai and Oba) uses a static permittivity of 11.1 to 14.0 by axis.", "A limit is the Fermi level at which the first of these native defects costs nothing, and says nothing of whether a dopant dissolves or is shallow.", "The remaining notes are on the crystal's structure and ground state.", "The measured crystal that matches it was made under high pressure, and may be only metastable at normal pressure.", "A real form can lie above another if it is made at high pressure or temperature. DFT can also misrank two forms, as r²SCAN puts rutile above anatase, and hcp Co above bcc.", "The gap of an oxide of Zn, Cd, In or tetravalent Sn in r²SCAN is often half the real one."], "caution": "Some of these results are doubtful; see the notes after them.", "structure": {"cell": {"a": 5.508, "c": 14.561}, "sites": [["In", "12c", 0, 0, 0.143], ["O", "18e", 0.2966, 0, 0.25]], "relaxed_in": "r²SCAN", "starting_structure": "a measured one from the Crystallography Open Database"}, "values": {"host_band_gap_eV": 2.74, "p_type_limit_above_valence_band_eV": 0.95, "n_type_limit_below_conduction_band_eV": -2.1, "growth_for_these_limits": "the best for each doping"}, "ground_state": {"method": "r²SCAN", "program": "our DFT code", "energy_above_hull_meV_per_atom": 21, "magnetic_order": "none"}, "notes_on_the_results": {"notes": ["Aligned by the mean electrostatic potential, HSE06's valence-band top lies 0.75 eV below r²SCAN's, and its conduction-band bottom 0.17 eV above r²SCAN's, whose gap is 1.81 eV with the supercell's settings. The chemical potentials are bounded by the crystal's competing phases, calculated in our DFT code with r²SCAN at 0 K, and by O₂ at 1000 K and 1 bar, with free energies from CODATA and the NIST-JANAF tables. Any lower form of its own formula is ignored.", "p-type limit: 0.95 eV, counted from the valence-band top into the gap. With the Fermi level there, the O vacancy (2+) costs nothing. This is in the growth that favours p-type doping most, with chemical potentials, counted from the elements at 0 K, of −2.92 eV for In and −1.10 eV for O, in equilibrium with O₂ gas at 1000 K and 1 bar.", "In that growth, with the Fermi level at the valence-band top, the formation energies, in the order in which the donors would pin it, are −1.90 eV for the O vacancy (2+), −2.31 eV for interstitial In (3+), −3.14 eV for In on O (5+), −0.91 eV for In on O (4+, spin 1/2), 0.49 eV for In on O (3+), 0.57 eV for the O vacancy (+, spin 1/2), 5.33 eV for O on In (2+, spin 3/2), 4.38 eV for interstitial In (+) and 5.96 eV for O on In (+, spin 1). Around the O vacancy (2+), its 4 nearest In (at first 2.13 to 2.26 Å away) move about 0.2 Å outwards.", "n-type limit: −2.10 eV, counted from the conduction-band bottom into the gap, and so inside the band. Only with the Fermi level there would the In vacancy (3−) cost nothing. This is in the growth that favours n-type doping most, with chemical potentials, counted from the elements at 0 K, of −0.13 eV for In and −2.96 eV for O, in equilibrium with solid InO from Alexandria. The limit depends on how stable solid InO really is, for which only a predicted structure was used.", "In that growth, with the Fermi level at the conduction-band bottom, the formation energies, in the order in which the acceptors would pin it, are 6.31 eV for the In vacancy (3−), 5.07 eV for interstitial O (2−), 7.09 eV for the In vacancy (2−, spin 1/2), 10.80 eV for O on In (3−), 11.43 eV for In on O (3−), 5.11 eV for interstitial O (−, spin 1/2), 10.45 eV for O on In (2−, spin 1/2) and 11.09 eV for O on In (−). Where a defect costs more at a greater charge, by these energies it never takes that charge with the Fermi level in the gap. Around the In vacancy (3−), its 6 nearest O (at first 2.13 to 2.26 Å away) move about 0.15 Å outwards.", "HSE06 often falls short in a gap this wide. DD-RSH-CAM, a hybrid whose exact exchange follows the crystal's screening in r²SCAN, puts the band edges 3.7 eV apart, by our DFT code and without spin–orbit coupling. In oxides that is often 0.5 eV or more too wide. With its edges in place of HSE06's, the same defects would give a p-type limit of 1.77 eV and an n-type limit of −1.95 eV. In our tests on four oxides and nitrides, published n-type limits lay within about 0.2 eV of DD-RSH-CAM's, and three p-type ones between the two hybrids'.", "O on In (3+) is left out, since it doesn't hold that charge here, and takes electrons from the valence band or from distant atoms. Interstitial In (2+), In on O (+), O on In (5−), O on In (4−), In on O (−) and In on O (2−) are left out, since each doesn't hold that charge here, and gives electrons to the conduction band or to distant atoms. Whether a defect holds a charge was tested only in PBEsol or r²SCAN, so a state that is left out might be held with the Fermi level between r²SCAN's band edge and HSE06's. The n-type limit lies beyond r²SCAN's own band edge, so such a state could pin the Fermi level sooner. A hole or an electron in a wide orbital that is made of a band's own states is taken to move with that band's edge from r²SCAN to HSE06. The formation energies above include that change, which is 0.34 eV for interstitial In (+) and 0.34 eV for In on O (3−). Far inside a band, a charge state that wasn't calculated can form first. So may one that the defect doesn't hold at the band's edge. Such a limit can therefore be too hopeful, by up to about 1 eV.", "The remaining notes are on the crystal's structure and ground state.", "The crystal lies 21 meV per atom above another structure of this formula, a measured one (COD 2310009) in space group Ia-3."]}, "run_times": {"this_property": ["Our DFT code, r²SCAN single point (10 atoms, 4×4×4 k-mesh): 6 s on 4 vCPUs (Intel Xeon Platinum 8488C).", "Our DFT code, HSE06 single point with band energies, 2 runs (10 atoms, 4×4×4 k-mesh, bands at 1 k-point): 9 to 13 s each on 16 vCPUs (AMD EPYC).", "Our DFT code, r²SCAN single point with band energies (10 atoms, 196 k-points, bands at 4 k-points): 11 s on 4 vCPUs (Intel Xeon).", "Our DFT code, r²SCAN DFPT Γ-point phonons, permittivity and Born charges with their ground state (10 atoms, 5×5×5 k-mesh, further k-points of its own for the field's response): 52 s on 4 vCPUs (Intel Xeon 6975P-C).", "pydefect, finite-size charge corrections, 63 runs: 2 to 4 s each on 4 vCPUs, summing to 2.5 min.", "Our DFT code, r²SCAN DFPT permittivity and Born charges with their ground state (10 atoms, 5×5×5 k-mesh, further k-points of its own for the field's response): 57 s on 4 vCPUs (Intel Xeon 6975P-C).", "Our DFT code, RPA@r²SCAN dielectric matrix at one q-point with its ground state (10 atoms, 4 k-points, 1,145 empty bands, 150 eV screening cutoff): 6 s on 16 vCPUs (AMD EPYC).", "Our DFT code, DD-RSH-CAM single point (10 atoms, 4×4×4 k-mesh): 13 s on 16 vCPUs (AMD EPYC).", "Our DFT code, DD-RSH-CAM's screened stand-in single point with band energies (10 atoms, 4×4×4 k-mesh, bands at 1 k-point): 38 s on 16 vCPUs (Intel Xeon).", "Its runs, timed or not, include those on the perfect crystal, and any on an element, but not those behind its hull of competing phases."]}}